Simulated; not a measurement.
{"formula": "BaIr2B2", "space_group": "I4/mmm", "property": "core-level binding energy in X-ray photoemission", "of": {"line": "Ba 3d5/2"}, "method": {"name": "HSE06 without the valence electrons' spin–orbit coupling, with a core electron lifted to the Fermi level on one atom in a supercell of 45 atoms, and the valence electrons relaxed (ΔSCF)", "program": "dft", "known_error": "In our tests without moments, this calculation in HSE06 put 15 measured lines of elements past Ti too low by 0.4 to 2.8 eV, and in our runs it put the 3d lines of Ba and Cs about 5 eV below estimates that add r²SCAN's shift to the metal's measured line, so only differences between one element's crystals should be set against measurements."}, "notes": ["The energies are the calculation's own, with no measured line to set their scale. In the supercell, the DFT code's search for a lower state of the electrons was off. Satellites, vibrations and surfaces are left out."], "structure": {"cell": {"a": 3.936, "c": 11.465}, "sites": [["Ba", "2a", 0, 0, 0], ["Ir", "4d", 0, 0.5, 0.25], ["B", "4e", 0, 0, 0.3174]], "relaxed_in": "r²SCAN", "starting_structure": "a calculated one from the Materials Project"}, "values": {"binding_energy_from_the_fermi_level_eV": 775.71, "counted_from": "the Fermi level"}, "ground_state": {"method": "r²SCAN", "program": "dft", "energy_above_hull_meV_per_atom": 0, "magnetic_order": "none"}, "notes_on_the_results": {"notes": ["The same calculation in plain r²SCAN gives 778.69 eV. Part of that difference is the core's own, and alike in all of the element's crystals."]}, "run_times": {"this_property": ["HSE06 single point (5 atoms, 243 k-points): 18 s on 16 vCPUs (AMD EPYC).", "HSE06 ΔSCF core-level binding energy from a ground state and a spin-polarised core-hole run (45 atoms, 3×3×3 k-mesh): 7.2 min on 32 vCPUs (AMD EPYC).", "r²SCAN single point (5 atoms, 243 k-points): 4 s on 4 vCPUs (Intel Xeon).", "r²SCAN ΔSCF core-level binding energy from a ground state and a spin-polarised core-hole run (45 atoms, 3×3×3 k-mesh): 55 s on 16 vCPUs (AMD EPYC).", "Together these used 4.2 vCPU-hours."]}}